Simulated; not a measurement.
{"formula": "BiSiTe3", "space_group": "P-31m", "property": "point defect", "of": {"defect": "I on Te's site"}, "method": {"name": "HSE06 supercell at one k-point, with the atoms held where r²SCAN+rVV10 left them after a search in PBEsol, and corrected for its size", "program": "VASP 6.6.1, with our DFT code for the band gap and the permittivities, and pydefect 0.10.1 for the correction", "known_error": "Twenty donors' levels were 0.13 eV from measured ones on average, but the eight deeper than 0.1 eV were 0.3 off and the worst 1.2."}, "notes": ["Charges from +1 to −1 were calculated, in a supercell of 50 atoms whose images lie 10.3 Å apart. There, at one mean-value k-point, away from Γ, VASP relaxed ten defect structures with PBEsol, and then, with r²SCAN+rVV10, the best at each charge that the defect held. A relaxation stops, often at its first step in the second functional, once it is predicted to gain under 4 meV more in the first or 8 meV in the second, and that gain is counted. One that runs out of steps may have up to 50 meV left. The size correction (after Kumagai and Oba) uses a static permittivity of 10 to 34 by axis.", "Only the nearest neighbours are listed, so longer bonds may be left out.", "The remaining notes are on the crystal's structure and ground state.", "The ground state's two gaps alone don't show whether spin–orbit coupling has inverted the bands.", "Without spin–orbit coupling, the gap in r²SCAN+rVV10 of a compound of Pb, Bi or Po can be far wider than the real one, as it is in PbTe and Bi₂Te₃.", "With spin–orbit coupling a gap in r²SCAN+rVV10 is usually too narrow, unless the bands are inverted, so it needn't be nearer the real one than the gap without."], "structure": {"cell": {"a": 7.294, "c": 7.306}, "sites": [["Bi", "2c", "1/3", "2/3", 0], ["Si", "2e", 0, 0, 0.1584], ["Te", "6k", 0.3265, 0, 0.2725]], "relaxed_in": "r²SCAN+rVV10", "starting_structure": "a calculated one, made by putting other elements into a structure from the Materials Project or the Crystallography Open Database and relaxing it with the learned potential PET-OMat"}, "values": {"host_band_gap_eV": 1.18, "stable_charges": [1, -1], "transition_levels": [{"charges": "+1/-1", "above_valence_band_eV": 0.96, "below_conduction_band_eV": 0.21}]}, "ground_state": {"method": "r²SCAN+rVV10", "program": "our DFT code", "energy_above_hull_meV_per_atom": 0, "magnetic_order": "none"}, "notes_on_the_results": {"notes": ["VASP then ran HSE06 on four of the defect's structures and on the perfect cell, with the atoms held. Those are the states that were stable in r²SCAN or might become so, and the hybrid hasn't tested any other charge. The valence-band top is the perfect cell's highest level, moved by r²SCAN's step from its k-point to the true top, and the gap of 1.2 eV is HSE06's by our DFT code. These values leave out spin–orbit coupling, which narrows the ground state's gap by 0.71 eV.", "As the Fermi level rises through the gap, the defect's charge goes from +1 to −1. (+1/−1) lies 0.96 eV above the valence-band top and 0.21 eV below the conduction-band bottom. It takes more than one electron at once (negative U), and there the charge 0 lies 0.21 eV higher by a hydrogen-like estimate.", "Counting from the valence-band top, the study from r²SCAN+rVV10's energies, in the same gap, has (+1/−1) at 0.96 eV.", "At a charge of +1, it has 1 Si at 2.58 Å, where Te had 1 Si at 2.52 Å. At a charge of −1, it has 1 Si at 2.51 Å, where Te had 1 Si at 2.52 Å, and lies 0.7 Å off the site."]}, "run_times": {"this_property": ["Our DFT code, r²SCAN single point, 2 runs (10 atoms): 8 s (4×4×4 k-mesh) and 16 s (5×5×5 k-mesh) on 4 vCPUs (Intel Xeon).", "Our DFT code, r²SCAN single point with band energies, 3 runs (10 atoms, 4×4×4 k-mesh): from 8 s (bands at 10 k-points) to 12 s (bands at 34 k-points) on 4 vCPUs, summing to 29 s.", "Our DFT code, HSE06 single point with band energies (10 atoms, 4×4×4 k-mesh, bands at 2 k-points): 2.0 min on 16 vCPUs (Intel Xeon).", "Our DFT code, r²SCAN DFPT Γ-point phonons, permittivity and Born charges with their ground state (10 atoms, 81 k-points, 375-point k-mesh for the density and further k-points of its own for the field's response): 5.4 min on 4 vCPUs (AMD EPYC).", "pydefect, finite-size charge corrections, 23 runs: 2 to 5 s each on 4 vCPUs, summing to 72 s.", "Its runs, timed or not, include those on the perfect crystal, and the semilocal search for the defect's structures."]}}